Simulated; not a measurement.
{"formula": "LaPd4As3", "space_group": "P4/mmm", "property": "plasma frequency and Fermi velocity", "method": {"name": "r²SCAN", "program": "The DFT code and BoltzTraP2 26.3.1", "known_error": "In our tests on 28 metals, its plasma frequencies missed the measured ones by 13% in the median and were mostly too high, most of all in the magnets Fe and FeSn, at 1.7 and 2.6 times the measured."}, "notes": ["BoltzTraP2 interpolated the bands from 864 irreducible k-points. The sums over the Fermi surface are at 300 K, without spin–orbit coupling. The plasma frequency is Drude's, unscreened. All electrons are taken to have one mean free path λ, which isn't calculated. Correlations that make electrons heavier are left out."], "values": {"plasma_frequency_eV": 4.35, "rms_fermi_velocity_1e5_m_per_s": 5.26, "resistivity_times_mean_free_path_1e-16_ohm_m2": 14.2, "lowest_plasma_frequency_eV": 3.69, "highest_plasma_frequency_eV": 4.65, "resistivity_times_mean_free_path_along_best_axis_1e-16_ohm_m2": 12.4, "resistivity_times_mean_free_path_along_worst_axis_1e-16_ohm_m2": 20.3}, "structure": {"cell": {"a": 4.271, "c": 8.146}, "sites": [["La", "1a", 0, 0, 0], ["Pd", "4i", 0, 0.5, 0.3245], ["As", "1b", 0, 0, 0.5], ["As", "2h", 0.5, 0.5, 0.1552]], "relaxed_in": "r²SCAN", "starting_structure": "a calculated one from the Alexandria database"}, "ground_state": {"method": "r²SCAN", "program": "dft", "energy_above_hull_meV_per_atom": 63, "magnetic_order": "none"}, "notes_on_the_results": {"notes": ["The plasma frequency is 4.65 eV in the ab plane and 3.69 along c, with a root mean square of 4.35. On their own k-mesh, these sums have 0.49 states per eV and atom at the Fermi level.", "The resistivity times λ is 12.4 × 10⁻¹⁶ Ω m² in the ab plane and 20.3 along c, with a harmonic mean of 14.2."]}, "run_times": {"this_property": ["r²SCAN single point with band energies, 2 runs (8 atoms, 294 k-points): 15 s (bands at 140 k-points) and 18 s (bands at 60 k-points) on 4 vCPUs.", "r²SCAN single point with band energies, 5 runs (8 atoms, 294 k-points): from 10 s (bands at 320 k-points) to 18 s (bands at 864 k-points) on 16 vCPUs (AMD EPYC), summing to 61 s.", "BoltzTraP2, band interpolation and Boltzmann transport, 4 runs (8 atoms, 5 bands): from 4 s (324 irreducible k-points) to 8 s (864 irreducible k-points) on 4 vCPUs (AMD EPYC), summing to 22 s.", "Together these used 20 vCPU-minutes."]}}